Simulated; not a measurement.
{"formula": "Pt", "space_group": "Fm-3m", "property": "the elastic constants, and the bulk, shear and Young's moduli, in HSE06+D3", "method": {"name": "small strains in HSE06, starting from the crystal as relaxed in HSE06+D3", "program": "dft", "run_in": "HSE06+D3", "in_general": "The crystal is relaxed in HSE06, with D3 dispersion if its ground state is in HSE06+D3 or has layers, chains or molecules, and strained slightly along each independent direction, in its magnetic order. Each cell's atoms are relaxed on a coarse k-mesh, and r²SCAN's change of stress on a fine one corrects for that, except in magnetic, correlated or nearly gapless insulators. The moduli are Hill's means at 0 K. The DFT code relaxes the crystal and each strained cell's atoms, and gives the stresses. Our own scripts combine them and fit the constants."}, "caution": "Some of these results are doubtful; see the notes after them.", "structure": {"cell": {"a": 3.883}, "sites": [["Pt", "4a", 0, 0, 0]], "relaxed_in": "HSE06+D3", "starting_structure": "a measured one from the Crystallography Open Database"}, "values": {"bulk_modulus_in_HSE06+D3_in_GPa": null, "shear_modulus_in_HSE06+D3_in_GPa": null, "Young's_modulus_in_HSE06+D3_in_GPa": null}, "notes_on_the_results": {"notes": ["There are no reliable elastic constants in HSE06+D3. A strained cell lies 1.5 meV per atom higher than it would if its stress were linear in the strain, so the stresses give no reliable elastic constants. That can happen where a strain lets an open shell's orbitals or spins settle into another state, or where the crystal is near an instability.", "A linear fit to the stresses all the same gives, in GPa, C₁₁ = 391, C₁₂ = 267, C₄₄ = 101 (atoms relaxed under strains of about 2%). Hill's mean of those gives a bulk modulus of 309 GPa and a shear modulus of 82.9 GPa. These numbers may be far off, and don't count as results."]}, "run_times": {"this_calculation": ["r²SCAN+rVV10 relaxation in a fixed cell for the elastic constants, 2 runs (1 atom, 30×30×30 k-mesh, spin-polarised, 1 step): 26 to 29 s each on 4 vCPUs (Intel Xeon).", "r²SCAN+rVV10 relaxation in a fixed cell for the elastic constants, 4 runs (1 atom, 30×30×30 k-mesh, spin-polarised, 1 step): 21 to 48 s each on 16 vCPUs, summing to 2.0 min.", "HSE06+D3 relaxation in a fixed cell for the elastic constants, 4 runs (1 atom, 14×14×14 k-mesh, spin-polarised, 1 step): 52 s to 6.2 min each on 16 vCPUs, summing to 12 min.", "r²SCAN+rVV10 single point for the elastic constants, 16 runs (1 atom, spin-polarised): from 3 s (14×14×14 k-mesh) to 2.2 min (30×30×30 k-mesh) on 4 vCPUs, summing to 9.1 min.", "HSE06+D3 single point for the elastic constants, 2 runs (1 atom, 16×16×16 k-mesh, spin-polarised): 3.4 to 12 min each on 16 vCPUs.", "Together these used 8.5 vCPU-hours."]}}